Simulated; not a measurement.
{"material": "NaSbO₃/YAl₀.₇₅Ga₀.₂₅O₃ on NaSbO₃(001)", "family": "junctions of perovskite oxides", "design": {"substrate": "NaSbO3", "face": "001", "first": "NaSbO3", "second": "YAl0.75Ga0.25O3"}, "junction": "NaSbO₃/YAl₀.₇₅Ga₀.₂₅O₃ on NaSbO₃(001)", "structure": "perovskite", "substrate": "NaSbO₃", "face": "(001)", "method": {"program": "dft", "version": "0.2.0 for most permittivities and relaxations of superlattices", "settings": "PAW at 520 eV. Each layer is relaxed in r²SCAN as a strained bulk crystal. Its band edges are those of a dielectric-dependent hybrid, which is PBE0 with its share of exact exchange set once to the inverse of the layer's electronic permittivity in r²SCAN. r²SCAN adds the shifts from a finer k-mesh and from spin–orbit coupling. The potentials at the atoms of an r²SCAN superlattice line up the two layers, whose middles are held while the interfaces relax, and the barriers are the mean of its two interfaces'."}, "check_against_measurements": {"summary": "The barrier for holes was compared with five measured junctions (Schafranek et al., 2011; Treske et al., 2015; Baniecki et al., 2017; Kim et al., 2019; Hoffmann et al., 2026), which are too few for a verdict. Two of the five are photoemission values that their authors think 0.3 and 0.4 eV too small, and two more junctions were left out since laboratories disagree. Its mean error was 0.58 eV in a value, more than the measured values' mean size of 0.34 eV, and 0.43 eV in a change between two junctions, which beats predicting no change (0.73 eV) only through one of the five. Two barriers calculated as 1.1 eV were measured as 0.16 and 0.30 eV, and one calculated as −0.54 eV as 0.15 eV. HSE06, which hadn't been chosen beforehand, did better on the same five, with 0.37 eV in a value and 0.16 eV in a change. The barrier for electrons did worse than predicting no change, with a mean error of 1.2 eV on six junctions, whose values were derived from valence offsets and gaps, or from tunnelling fits that their authors call underestimates (Kim et al., 2017 and 2019; Cho et al., 2021). Alloys and the gaps are unchecked.", "properties": {"barrier for holes": {"bar": "missed, with too few cases, an error in a change of 0.43 eV, against a bar of 0.35 and 0.73 for predicting no change, and an error in a value of 0.58 eV, against a bar of 0.17", "least_change_taken_as_resolved": "0.75 eV"}}, "failed": {"barrier for electrons": "an error in a change of 0.83 eV, against a bar of 0.13 and 0.27 for predicting no change"}}, "warnings": "An alloy is one small ordered cell, the interfaces are undoped, and the atoms don't vibrate. Whether a layer could be grown, or would relax its strain, separate or take another structure, is untested. Each bulk layer keeps a centre of inversion, so a ferroelectric is calculated unpolarised. The superlattice's free planes can polarise. In five junctions with a titanate, barring their moves in the plane changed the r²SCAN line-up by up to 0.05 eV. Relaxed in the DFT code's r²SCAN, eleven alloys' lattice constants lay from 0.1% below to 0.8% above the interpolated ones, so an alloy's strains can be out by that much. Two B cations in equal amounts are in rock-salt order, whose gap may be far from a random alloy's. The layers share an AO plane at one interface and a BO₂ plane at the other, and the barriers are the mean of the two. Those planes leave no charge even where the cations' valences differ, so any electron gas is left out.", "definitions": "The barrier for electrons is the second layer's conduction edge less the first's, and that for holes is the first's valence edge less the second's. Of the four methods, the last is the result, and the only one that the check against measurements speaks of. The substrate only sets the lattice in the plane. Strain is positive under tension, against a lattice that in an alloy is interpolated linearly between calculated ones.", "barriers_from_the_first_layer_into_the_second_eV": {"r²SCAN": {"electrons": 4.359, "holes": -0.63}, "HSE06": {"electrons": 4.503, "holes": -0.698}, "dielectric-dependent hybrid": {"electrons": 4.535, "holes": -0.732}, "that hybrid with spin–orbit coupling": {"electrons": 4.532, "holes": -0.737}}, "calculated_alignment": "staggered (type II)", "layers": [{"material": "NaSbO₃", "is_an_ordered_model_of_an_alloy": false, "strains_along_the_cell_vectors_in_the_plane_percent": [0.0, 0.0], "principal_strains_in_the_plane_percent": [0.0, 0.0], "strain_along_the_growth_percent": 0.1, "mean_bonds_A": {"Sb–O": 1.981}, "mean_B_O_B_angles_degrees": {"in the plane": 151.1, "across the plane": 151.4}, "electronic_permittivity_r2scan": 3.89, "share_of_exact_exchange": 0.257, "orbitals_of_the_edges_r2scan": {"valence": {"O 2p": 0.999}, "conduction": {"O 2s": 0.185, "O 2p": 0.42, "Sb 5s": 0.33, "Na 3s": 0.063}}, "gap_eV": {"r²SCAN": 2.115, "HSE06": 3.02, "dielectric-dependent hybrid": 3.811, "that hybrid with spin–orbit coupling": 3.815}, "structure_before_relaxing_A": {"symbols": ["O", "O", "O", "O", "O", "O", "O", "O", "O", "O", "O", "O", "Sb", "Sb", "Sb", "Sb", "Na", "Na", "Na", "Na"], "cell": [[5.426, 0.0, 0.0], [0.0, 5.426, 0.0], [0.0, 0.0, 7.673]], "positions": [[1.22085, 1.49215, -0.191838], [3.93385, 1.22085, 0.191838], [1.49215, 4.20515, -0.191838], [4.20515, 3.93385, 0.191838], [0.271282, 0.0, 1.91825], [2.441718, 2.713, 1.91825], [1.22085, 1.49215, 4.028338], [3.93385, 1.22085, 3.644662], [1.49215, 4.20515, 4.028338], [4.20515, 3.93385, 3.644662], [-0.271282, 0.0, 5.75475], [2.984282, 2.713, 5.75475], [0.0, 0.0, 0.0], [2.713, 2.713, 0.0], [0.0, 0.0, 3.8365], [2.713, 2.713, 3.8365], [2.713, 0.0, 1.91825], [0.0, 2.713, 1.91825], [2.713, 0.0, 5.75475], [0.0, 2.713, 5.75475]]}, "structure_after_relaxing_A": {"symbols": ["O", "O", "O", "O", "O", "O", "O", "O", "O", "O", "O", "O", "Sb", "Sb", "Sb", "Sb", "Na", "Na", "Na", "Na"], "cell": [[5.426, 0.0, 0.0], [0.0, 5.426, 0.0], [0.0, 0.0, 7.681009]], "positions": [[1.101433, 1.60274, 7.337622], [3.814433, 1.11026, 0.343386], [1.611567, 4.31574, 7.337622], [4.324567, 3.82326, 0.343386], [0.472656, 0.124583, 1.920252], [2.240344, 2.837583, 1.920252], [1.101433, 1.60274, 4.183891], [3.814433, 1.11026, 3.497118], [1.611567, 4.31574, 4.183891], [4.324567, 3.82326, 3.497118], [4.953344, -0.124583, 5.760757], [3.185656, 2.588417, 5.760757], [-0.0, -0.0, 0.0], [2.713, 2.713, 0.0], [0.0, -0.0, 3.840504], [2.713, 2.713, 3.840504], [2.750811, -0.203091, 1.920252], [-0.037811, 2.509909, 1.920252], [2.675189, 0.203091, 5.760757], [0.037811, 2.916091, 5.760757]]}}, {"material": "YAl₀.₇₅Ga₀.₂₅O₃", "is_an_ordered_model_of_an_alloy": true, "strains_along_the_cell_vectors_in_the_plane_percent": [2.88, 2.88], "principal_strains_in_the_plane_percent": [2.88, 2.88], "strain_along_the_growth_percent": -2.42, "mean_bonds_A": {"Al–O": 1.937, "Ga–O": 1.994}, "mean_B_O_B_angles_degrees": {"in the plane": 151.1, "across the plane": 148.1}, "electronic_permittivity_r2scan": 3.93, "share_of_exact_exchange": 0.254, "orbitals_of_the_edges_r2scan": {"valence": {"O 2p": 0.989, "Y 4p": 0.006}, "conduction": {"O 2s": 0.226, "O 2p": 0.092, "Al 3s": 0.071, "Ga 4s": 0.128, "Y 4s": 0.01, "Y 5s": 0.19, "Y 4d": 0.282}}, "gap_eV": {"r²SCAN": 5.844, "HSE06": 6.825, "dielectric-dependent hybrid": 7.614, "that hybrid with spin–orbit coupling": 7.609}, "structure_before_relaxing_A": {"symbols": ["O", "O", "O", "O", "O", "O", "O", "O", "O", "O", "O", "O", "Al", "Al", "Al", "Ga", "Y", "Y", "Y", "Y"], "cell": [[5.426, 0.0, 0.0], [0.0, 5.426, 0.0], [0.0, 0.0, 7.331935]], "positions": [[1.22085, 1.49215, -0.183312], [3.93385, 1.22085, 0.183312], [1.49215, 4.20515, -0.183312], [4.20515, 3.93385, 0.183312], [0.27128, 0.0, 1.832984], [2.44172, 2.713, 1.832984], [1.22085, 1.49215, 3.849279], [3.93385, 1.22085, 3.482655], [1.49215, 4.20515, 3.849279], [4.20515, 3.93385, 3.482655], [-0.27128, 0.0, 5.498951], [2.98428, 2.713, 5.498951], [0.0, 0.0, 0.0], [2.713, 2.713, 0.0], [0.0, 0.0, 3.665967], [2.713, 2.713, 3.665967], [2.713, 0.0, 1.832984], [0.0, 2.713, 1.832984], [2.713, 0.0, 5.498951], [0.0, 2.713, 5.498951]]}, "structure_after_relaxing_A": {"symbols": ["O", "O", "O", "O", "O", "O", "O", "O", "O", "O", "O", "O", "Al", "Al", "Al", "Ga", "Y", "Y", "Y", "Y"], "cell": [[5.426, 0.0, 0.0], [0.0, 5.426, 0.0], [0.00549, -0.0012, 7.277387]], "positions": [[1.128582, 1.595444, 6.936958], [3.834511, 1.114516, 0.345464], [1.596979, 4.310283, 6.931924], [4.302908, 3.829356, 0.340429], [0.490742, 0.146437, 1.80999], [2.207595, 2.867041, 1.78074], [1.063846, 1.59622, 3.982262], [3.839977, 1.062691, 3.294368], [1.591513, 4.362109, 3.983019], [4.367644, 3.82858, 3.295125], [4.940748, -0.147637, 5.467397], [3.223895, 2.557759, 5.496647], [-0.0, -0.0, -0.0], [2.713, 2.713, -0.0], [0.002745, -0.0006, 3.638694], [2.715745, 2.7124, 3.638694], [2.753457, -0.292432, 1.809424], [-0.048121, 2.41057, 1.810331], [2.678033, 0.291232, 5.467963], [0.053611, 3.01423, 5.467057]]}}], "superlattice": {"thicknesses_A": {"NaSbO₃": 21.1, "YAl₀.₇₅Ga₀.₂₅O₃": 23.7}, "atoms_held": [1, 3, 6, 8, 11, 14, 17, 20, 23, 26, 29, 31, 34, 36, 39, 42, 45, 48, 51, 53, 56, 59, 63, 66, 70, 73, 76, 79, 82, 85, 89, 92, 95, 98, 102, 105, 108, 111, 115, 118], "structure_before_relaxing_A": {"symbols": ["O", "O", "O", "O", "O", "O", "O", "O", "O", "O", "O", "O", "O", "O", "O", "O", "O", "O", "O", "O", "O", "O", "O", "O", "O", "O", "O", "O", "O", "O", "O", "O", "O", "Sb", "Sb", "Sb", "Sb", "Sb", "Sb", "Sb", "Sb", "Sb", "Sb", "Sb", "Na", "Na", "Na", "Na", "Na", "Na", "Na", "Na", "Na", "Na", "Na", "O", "O", "O", "O", "O", "O", "O", "O", "O", "O", "O", "O", "O", "O", "O", "O", "O", "O", "O", "O", "O", "O", "O", "O", "O", "O", "O", "O", "O", "O", "O", "O", "O", "O", "O", "O", "O", "O", "O", "Al", "Al", "Al", "Al", "Al", "Al", "Al", "Al", "Al", "Al", "Ga", "Ga", "Ga", "Y", "Y", "Y", "Y", "Y", "Y", "Y", "Y", "Y", "Y", "Y", "Y", "Y"], "cell": [[5.426, 0.0, 0.0], [0.0, 5.426, 0.0], [0.017842, -0.0039, 44.774282]], "positions": [[1.119276, 1.59884, 44.430896], [1.101433, 1.60274, 7.337622], [1.101433, 1.60274, 15.018631], [3.814433, 1.11026, 8.024395], [3.814433, 1.11026, 15.705404], [1.62941, 4.31184, 44.430896], [1.611567, 4.31574, 7.337622], [1.611567, 4.31574, 15.018631], [4.324567, 3.82326, 8.024395], [4.324567, 3.82326, 15.705404], [0.472656, 0.124583, 1.920252], [0.472656, 0.124583, 9.601261], [0.472656, 0.124583, 17.28227], [2.240344, 2.837583, 1.920252], [2.240344, 2.837583, 9.601261], [2.240344, 2.837583, 17.28227], [1.101433, 1.60274, 4.183891], [1.101433, 1.60274, 11.8649], [1.101433, 1.60274, 19.545909], [3.814433, 1.11026, 3.497118], [3.814433, 1.11026, 11.178127], [3.814433, 1.11026, 18.859136], [1.611567, 4.31574, 4.183891], [1.611567, 4.31574, 11.8649], [1.611567, 4.31574, 19.545909], [4.324567, 3.82326, 3.497118], [4.324567, 3.82326, 11.178127], [4.324567, 3.82326, 18.859136], [4.953344, 5.301417, 5.760757], [4.953344, 5.301417, 13.441766], [3.185656, 2.588417, 5.760757], [3.185656, 2.588417, 13.441766], [3.185656, 2.588417, 21.122775], [-0.0, -0.0, 0.0], [5.426, -0.0, 7.681009], [5.426, -0.0, 15.362018], [2.713, 2.713, 7.681009], [2.713, 2.713, 15.362018], [5.426, -0.0, 3.840504], [5.426, -0.0, 11.521513], [5.426, -0.0, 19.202522], [2.713, 2.713, 3.840504], [2.713, 2.713, 11.521513], [2.713, 2.713, 19.202522], [2.750811, 5.222909, 1.920252], [2.750811, 5.222909, 9.601261], [2.750811, 5.222909, 17.28227], [5.388189, 2.509909, 1.920252], [5.388189, 2.509909, 9.601261], [5.388189, 2.509909, 17.28227], [2.675189, 0.203091, 5.760757], [2.675189, 0.203091, 13.441766], [0.037811, 2.916091, 5.760757], [0.037811, 2.916091, 13.441766], [0.037811, 2.916091, 21.122775], [1.124464, 1.596344, 22.601692], [1.129954, 1.595144, 29.879079], [1.135444, 1.593944, 37.156466], [3.835884, 1.114216, 23.287585], [3.841374, 1.113016, 30.564972], [3.846864, 1.111816, 37.842359], [3.834511, 1.114516, 0.345464], [1.592861, 4.311183, 22.596658], [1.598351, 4.309983, 29.874045], [1.603841, 4.308783, 37.151432], [4.30428, 3.829056, 23.28255], [4.30977, 3.827856, 30.559937], [4.315261, 3.826656, 37.837324], [4.302908, 3.829356, 0.340429], [0.492114, 0.146137, 24.752111], [0.497604, 0.144937, 32.029498], [0.503094, 0.143737, 39.306885], [2.208967, 2.866741, 24.722861], [2.214457, 2.865541, 32.000248], [2.219947, 2.864341, 39.277635], [1.065218, 1.59592, 26.924383], [1.070708, 1.59472, 34.20177], [1.076198, 1.59352, 41.479157], [3.84135, 1.062391, 26.236489], [3.84684, 1.061191, 33.513876], [3.85233, 1.059991, 40.791263], [1.592886, 4.361809, 26.92514], [1.598376, 4.360609, 34.202527], [1.603866, 4.359409, 41.479914], [4.369017, 3.82828, 26.237246], [4.374507, 3.82708, 33.514633], [4.379997, 3.82588, 40.79202], [4.936631, 5.279263, 21.132131], [4.942121, 5.278063, 28.409518], [4.947611, 5.276863, 35.686905], [4.9531, 5.275663, 42.964292], [3.225268, 2.557459, 28.438768], [3.230758, 2.556259, 35.716155], [3.236248, 2.555059, 42.993542], [5.427373, -0.0003, 22.942121], [5.432862, -0.0015, 30.219508], [5.438353, -0.0027, 37.496895], [2.714372, 2.7127, 22.942121], [2.719862, 2.7115, 30.219508], [2.725352, 2.7103, 37.496895], [2.713, 2.713, -0.0], [5.430118, -0.0009, 26.580815], [5.435608, -0.0021, 33.858202], [5.441098, -0.0033, 41.135589], [2.717118, 2.7121, 26.580815], [2.722608, 2.7109, 33.858202], [2.728098, 2.7097, 41.135589], [2.75483, 5.133268, 24.751545], [2.76032, 5.132068, 32.028932], [2.765809, 5.130868, 39.306319], [5.379252, 2.41027, 24.752452], [5.384742, 2.40907, 32.029839], [5.390232, 2.40787, 39.307226], [2.673916, 0.292132, 21.132697], [2.679406, 0.290932, 28.410084], [2.684896, 0.289732, 35.687471], [2.690386, 0.288532, 42.964858], [0.054983, 3.01393, 28.409178], [0.060473, 3.01273, 35.686565], [0.065963, 3.01153, 42.963952]]}, "structure_after_relaxing_A": {"symbols": ["O", "O", "O", "O", "O", "O", "O", "O", "O", "O", "O", "O", "O", "O", "O", "O", "O", "O", "O", "O", "O", "O", "O", "O", "O", "O", "O", "O", "O", "O", "O", "O", "O", "Sb", "Sb", "Sb", "Sb", "Sb", "Sb", "Sb", "Sb", "Sb", "Sb", "Sb", "Na", "Na", "Na", "Na", "Na", "Na", "Na", "Na", "Na", "Na", "Na", "O", "O", "O", "O", "O", "O", "O", "O", "O", "O", "O", "O", "O", "O", "O", "O", "O", "O", "O", "O", "O", "O", "O", "O", "O", "O", "O", "O", "O", "O", "O", "O", "O", "O", "O", "O", "O", "O", "O", "Al", "Al", "Al", "Al", "Al", "Al", "Al", "Al", "Al", "Al", "Ga", "Ga", "Ga", "Y", "Y", "Y", "Y", "Y", "Y", "Y", "Y", "Y", "Y", "Y", "Y", "Y"], "cell": [[5.426, 0.0, 0.0], [0.0, 5.426, 0.0], [0.017842, -0.0039, 44.774282]], "positions": [[1.16643, 1.5124, 44.393622], [1.101433, 1.60274, 7.337622], [1.100729, 1.608252, 15.021561], [3.814433, 1.11026, 8.024395], [3.821809, 1.121082, 15.714588], [1.562422, 4.222704, 44.390904], [1.611567, 4.31574, 7.337622], [1.614627, 4.321073, 15.026677], [4.324567, 3.82326, 8.024395], [4.32075, 3.831119, 15.701994], [0.498363, 0.150835, 1.973511], [0.472656, 0.124583, 9.601261], [0.482778, 0.145751, 17.279387], [2.297896, 2.836746, 1.909156], [2.240344, 2.837583, 9.601261], [2.230676, 2.836296, 17.283052], [1.105397, 1.608096, 4.207512], [1.101433, 1.60274, 11.8649], [1.163201, 1.548611, 19.606708], [3.829665, 1.115285, 3.510948], [3.814433, 1.11026, 11.178127], [3.77455, 1.045023, 18.887573], [1.608754, 4.323123, 4.202347], [1.611567, 4.31574, 11.8649], [1.68727, 4.363894, 19.554899], [4.335326, 3.843551, 3.507528], [4.324567, 3.82326, 11.178127], [4.372877, 3.782531, 18.777392], [4.939856, 5.302128, 5.783771], [4.953344, 5.301417, 13.441766], [3.181586, 2.595879, 5.756889], [3.185656, 2.588417, 13.441766], [3.167689, 2.580334, 21.072934], [-0.037776, -0.020929, 0.127143], [5.426, 0.0, 7.681009], [5.426175, 0.001717, 15.355544], [2.713, 2.713, 7.681009], [2.714756, 2.71558, 15.35512], [5.428782, 0.011187, 3.884433], [5.426, 0.0, 11.521513], [5.423305, -0.02382, 19.191678], [2.710371, 2.722213, 3.809706], [2.713, 2.713, 11.521513], [2.749328, 2.718745, 19.186236], [2.747117, 5.218546, 1.956301], [2.750811, 5.222909, 9.601261], [2.749021, 5.218496, 17.255788], [5.435991, 2.546764, 1.959973], [5.388189, 2.509909, 9.601261], [5.402457, 2.49038, 17.224154], [2.673689, 0.216958, 5.755479], [2.675189, 0.203091, 13.441766], [0.034147, 2.918472, 5.757937], [0.037811, 2.916091, 13.441766], [0.028079, 2.873397, 21.308334], [1.241159, 1.486896, 22.657283], [1.129954, 1.595144, 29.879079], [1.132845, 1.593673, 37.162594], [3.883246, 1.138578, 23.22524], [3.841374, 1.113016, 30.564972], [3.847278, 1.109733, 37.844456], [3.745774, 1.036954, 0.262618], [1.609027, 4.300949, 22.663797], [1.598351, 4.309983, 29.874045], [1.60439, 4.306906, 37.15732], [4.23722, 3.894123, 23.293773], [4.30977, 3.827856, 30.559937], [4.311463, 3.825307, 37.840539], [4.370824, 3.72675, 0.262647], [0.472952, 0.129234, 24.772377], [0.497604, 0.144937, 32.029498], [0.499704, 0.134199, 39.293141], [2.212624, 2.857248, 24.736787], [2.214457, 2.865541, 32.000248], [2.221744, 2.855634, 39.280513], [1.073843, 1.588315, 26.930064], [1.070708, 1.59472, 34.20177], [1.074757, 1.563177, 41.468701], [3.845977, 1.062947, 26.235041], [3.84684, 1.061191, 33.513876], [3.854377, 1.048962, 40.796907], [1.601652, 4.361312, 26.930773], [1.598376, 4.360609, 34.202527], [1.591217, 4.344644, 41.465056], [4.382124, 3.813074, 26.243174], [4.374507, 3.82708, 33.514633], [4.383408, 3.811703, 40.794824], [4.949271, 5.283773, 21.07219], [4.941238, 5.277399, 28.411573], [4.947611, 5.276863, 35.686905], [4.936264, 5.260305, 42.92724], [3.228424, 2.55542, 28.44332], [3.230758, 2.556259, 35.716155], [3.197429, 2.554968, 43.013364], [5.469227, -0.057674, 22.961516], [5.432862, -0.0015, 30.219508], [5.43692, -0.005086, 37.486774], [2.68499, 2.738297, 22.940471], [2.719862, 2.7115, 30.219508], [2.724052, 2.707536, 37.493878], [2.771126, 2.712875, 0.148482], [5.430003, -0.000181, 26.582498], [5.435608, -0.0021, 33.858202], [5.449141, -0.027036, 41.093367], [2.723843, 2.711922, 26.58209], [2.722608, 2.7109, 33.858202], [2.720694, 2.707134, 41.144666], [2.752249, 5.143884, 24.761969], [2.76032, 5.132068, 32.028932], [2.764001, 5.12387, 39.297307], [5.378792, 2.413028, 24.709445], [5.384742, 2.40907, 32.029839], [5.389503, 2.401119, 39.293411], [2.680768, 0.270983, 21.335141], [2.677213, 0.292876, 28.405213], [2.684896, 0.289732, 35.687471], [2.665999, 0.29562, 42.957963], [0.056997, 3.012283, 28.39279], [0.060473, 3.01273, 35.686565], [0.040103, 2.954543, 42.94616]]}}, "run_times": ["r²SCAN relaxation of a strained layer in the DFT code, 4 runs (20 atoms): 31 to 83 s each on 16 vCPUs (AMD EPYC, Intel Xeon).", "r²SCAN bands and permittivity of a strained layer in the DFT code, 2 runs (20 atoms): 72 to 91 s each on 16 vCPUs (AMD EPYC, Intel Xeon).", "r²SCAN, HSE06, dielectric-dependent hybrid and spin–orbit levels of a strained layer in the DFT code, 2 runs (20 atoms): 76 to 100 s each on 16 vCPUs (AMD EPYC, Intel Xeon).", "r²SCAN relaxation of the superlattice (120 atoms): 266 s on 16 vCPUs (Intel Xeon)."]}